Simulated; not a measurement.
{"formula": "InSbTe3", "space_group": "R3m", "property": "electric field gradients and quadrupole couplings", "method": {"name": "r²SCAN+rVV10", "program": "dft", "known_error": "In our tests on 74 crystals, 83 quadrupole couplings of various elements lay typically 10% from the measured ones, and within 25% four times in five, though small ones can be far off."}, "notes": ["The gradients are for atoms at rest. Vzz is the tensor's principal value of largest size. A coupling is the size of eQVzz/h, for the isotope's tabulated quadrupole moment Q (Stone, IAEA, INDC(NDS)-0833, 2021). A site's number counts its element's sites in the structure's order.", "Spin–orbit coupling is left out, which can move the gradients at and beside In, Sb and Te. In our tests it moved some heavy elements' by next to nothing, and Bi's in Bi₂Se₃ by over half.", "The remaining notes are on the crystal's structure and ground state.", "Without spin–orbit coupling, a narrow gap in r²SCAN+rVV10 of a compound of Sb, Te, Hg or Tl can be too wide as well as too narrow.", "With spin–orbit coupling a gap in r²SCAN+rVV10 is usually too narrow, so it needn't be nearer the real one than the gap without."], "values": {"sites": {"In": {"Vzz_1e21_V_per_m2": 4.33, "asymmetry": 0.0, "isotope": "115In", "quadrupole_coupling_size_MHz": 80.7, "highest_NQR_line_MHz": 13.5}, "Sb": {"Vzz_1e21_V_per_m2": 0.37, "asymmetry": 0.0, "Vzz_axis": "along c", "isotope": "121Sb", "quadrupole_coupling_size_MHz": 4.84, "highest_NQR_line_MHz": 1.45}, "Te1": {"Vzz_1e21_V_per_m2": -7.83, "asymmetry": 0.0}, "Te2": {"Vzz_1e21_V_per_m2": 3.43, "asymmetry": 0.0}, "Te3": {"Vzz_1e21_V_per_m2": -6.09, "asymmetry": 0.0}}}, "structure": {"cell": {"a": 4.277, "c": 30.42}, "sites": [["In", "3a", 0, 0, 0], ["Sb", "3a", 0, 0, 0.205], ["Te", "3a", 0, 0, 0.3826], ["Te", "3a", 0, 0, 0.604], ["Te", "3a", 0, 0, 0.8165]], "relaxed_in": "r²SCAN+rVV10", "starting_structure": "a calculated one, made by putting other elements into a structure from the Materials Project or the Crystallography Open Database and relaxing it with the learned potential PET-OMat"}, "ground_state": {"method": "r²SCAN+rVV10", "program": "dft", "energy_above_hull_meV_per_atom": 12, "magnetic_order": "none"}, "notes_on_the_results": {"notes": ["By Löwdin's projections, Sb's p orbital along the axis of Vzz holds 0.91 electrons, and the two across it 0.92 each on average. These counts move charge from anions to cations, so they compare only between sites with like neighbours, and to about 0.03 electron. So small an imbalance says little about the gradient."]}, "run_times": {"this_property": ["r²SCAN+rVV10 single point with electric field gradients (5 atoms, 338 k-points): 11 s on 4 vCPUs (AMD EPYC).", "r²SCAN+rVV10 single point (5 atoms, 338 k-points): 14 s on 4 vCPUs (AMD EPYC).", "Together these used 1.7 vCPU-minutes."]}}